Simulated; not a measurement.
{"formula": "Ti6IrPt5", "space_group": "C2/m", "property": "Mössbauer parameters", "of": {"nucleus": "193Ir"}, "method": {"name": "r²SCAN", "program": "dft", "known_error": "These runs use the DFT code's usual PAW data, as the ground state did."}, "notes": ["The hyperfine field rests on the calculated magnetic order, leaves out its orbital and dipolar parts, which can be as large, and isn't given as a value. It has hardly been tested at this nucleus, and may be several times off.", "Spin–orbit coupling is left out, which can move the gradients at and beside Ir and Pt. In our tests it moved some heavy elements' by next to nothing, and Bi's in Bi₂Se₃ by over half.", "The gradients are those of the magnetic state, whose order, uneven filling of the orbitals or slight distortion can give a site a gradient or an asymmetry that the structure's symmetry forbids.", "The remaining notes are on the crystal's structure and ground state.", "r²SCAN can give a metal moments that are too large, or that the real one lacks, and can choose the wrong order."], "values": {"sites": {"Ir": {"isomer_shift_mm_per_s": 1.1, "quadrupole_splitting_mm_per_s": 0.85, "Vzz_1e21_V_per_m2": 5.44, "asymmetry": 0.31, "Vzz_axis": "towards a neighbouring Pt", "contact_hyperfine_field_T": null}}}, "structure": {"cell": {"a": 13.647, "b": 5.661, "c": 4.752, "beta": 92.55}, "sites": [["Ti", "4g", 0, 0.2471, 0], ["Ti", "8j", 0.164, 0.2482, 0.6661], ["Ir", "2c", 0, 0, 0.5], ["Pt", "2d", 0, 0.5, 0.5], ["Pt", "4i", 0.1683, 0, 0.169], ["Pt", "4i", 0.3328, 0, 0.8322]], "relaxed_in": "r²SCAN", "starting_structure": "a calculated one from the Alexandria database"}, "ground_state": {"method": "r²SCAN", "program": "dft", "energy_above_hull_meV_per_atom": 21, "magnetic_order": "antiferromagnetic"}, "notes_on_the_results": {"notes": ["The parameters are for atoms at rest. Velocities are for the γ ray of 73 keV. The splitting has the sign of eQVzz, for the ground level's tabulated quadrupole moment Q of +751 mb (Stone, IAEA, INDC(NDS)-0833, 2021).", "At Ir the calculation gives a contact hyperfine field of zero.", "By Löwdin's projections in the DFT code, Ir's d orbitals hold 8.02 electrons, and dxy + dx²−y² − (dxz + dyz)/2 − dz² is +0.02, with z along the axis of Vzz. These counts move charge from anions to cations, so they compare only between sites with like neighbours, and to about 0.03 electron. A positive imbalance makes Vzz more positive, but uneven p orbitals, which aren't counted, often outweigh it.", "The isomer shift is against Ir metal, from the density at the nucleus by a straight line that is fitted to the measured shifts of 7 sites. So few sites make the known error itself unsure, and five of them are complex ions, which we calculated in salts of our own choice."]}, "run_times": {"this_property": ["r²SCAN single point with electric field gradients (24 atoms, 576 k-points, spin-polarised): 3.7 min on 16 vCPUs (Intel Xeon).", "r²SCAN single point with electric field gradients on a coarser k-mesh as a check (24 atoms, 270 k-points, spin-polarised): 12 min on 16 vCPUs (Intel Xeon).", "r²SCAN single point (24 atoms, 288 k-points, spin-polarised): 1.8 min on 16 vCPUs (AMD EPYC).", "Together these used 4.6 vCPU-hours."]}}